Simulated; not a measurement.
{"formula": "VO", "space_group": "Pmmn", "property": "Bader charges", "method": {"name": "r²SCAN+U (U = 1 eV on V), with Bader's analysis of the density", "program": "our DFT code", "known_error": "In our tests on over 100 crystals, our DFT code's and VASP's mean charges of an element differed by 0.01 e in the median, and by about 0.3 e at most, in perchlorates, where our DFT code's match a calculation with all the electrons."}, "notes": ["A Bader charge is not an oxidation state: in a salt it's usually smaller, and in an alloy it also counts how the atoms share the space.", "Our own script averages the atoms' charges, and gives any maximum of the density on a bond between two like atoms of a non-metal or metalloid to those atoms.", "The remaining notes are on the crystal's structure and ground state.", "A non-collinear magnetic order, of which none was calculated, may be lower.", "In our tests on oxides, the gap in r²SCAN with a U missed measured ones by 0.5 eV on average, and was about as often too wide as too narrow.", "r²SCAN+U can choose the wrong magnetic order, or give one to a crystal that really has none."], "caution": "The crystal's structure or ground state is in some doubt; see the notes after the results.", "structure": {"origin_choice": 2, "cell": {"a": 3.149, "b": 4.299, "c": 2.958}, "sites": [["V", "2a", 0.25, 0.25, 0.2146], ["O", "2b", 0.25, 0.75, 0.2818]], "relaxed_in": "r²SCAN+U (U = 1 eV on V)", "starting_structure": "a calculated one from the Materials Project"}, "values": {"mean_charges_e": {"V": 1.47, "O": -1.47}, "mean_basin_volumes_Å3": {"V": 9.3, "O": 10.7}}, "ground_state": {"method": "r²SCAN+U", "program": "our DFT code", "energy_above_hull_meV_per_atom": 0, "magnetic_order": "antiferromagnetic"}, "notes_on_the_results": {"notes": ["The remaining notes are on the crystal's structure and ground state.", "The crystal's relaxation began in space group C2/m with 4 atoms in the primitive cell, and ended within 0.03 Å of the higher symmetry of space group Pmmn.", "The lowest calculated mixture of competing phases rests on the fitted energy of V, with which that metal's compounds are usually off by 0.1 eV for each of its atoms, and seldom by over 0.3. Alloys and other metal-rich compounds of V are left out in r²SCAN+U, and one of them might lower the mixture."]}, "run_times": {"this_property": ["Our DFT code, r²SCAN+U single point with Bader charges (16 atoms, 216 k-points, spin-polarised): 18 s on 16 vCPUs (AMD EPYC)."]}}